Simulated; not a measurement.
{"formula": "Mo5Re24", "space_group": "I-43m", "property": "Bader charges", "method": {"name": "r²SCAN, with Bader's analysis of the density", "program": "our DFT code", "known_error": "In our tests on over 100 crystals, our DFT code's and VASP's mean charges of an element differed by 0.01 e in the median, and by about 0.3 e at most, in perchlorates, where our DFT code's match a calculation with all the electrons."}, "notes": ["Sites are numbered by element in the order of the structure's list, and are given only where an element's atoms differ by 0.05 e or more.", "A Bader charge is not an oxidation state: in a salt it's usually smaller, and in an alloy it also counts how the atoms share the space.", "Our own script averages the atoms' charges, and gives any maximum of the density on a bond between two like atoms of a non-metal or metalloid to those atoms.", "Electrons between the atoms, as in an electride, count as an atom's unless the density has a maximum there.", "The values leave out spin–orbit coupling."], "structure": {"cell": {"a": 9.578}, "sites": [["Mo", "2a", 0, 0, 0], ["Mo", "8c", 0.1799, 0.1799, 0.1799], ["Re", "24g", 0.091, 0.091, 0.7154], ["Re", "24g", 0.1416, 0.1416, 0.457]], "relaxed_in": "r²SCAN", "starting_structure": "a calculated one from the Materials Project"}, "values": {"mean_charges_e": {"Mo": 0.72, "Re": -0.15}, "charges_of_unlike_sites_e": {"Mo1": 0.65, "Mo2": 0.73, "Re1": -0.18, "Re2": -0.12}, "mean_basin_volumes_Å3": {"Mo": 13.9, "Re": 15.4}}, "ground_state": {"method": "r²SCAN", "program": "our DFT code", "energy_above_hull_meV_per_atom": 0, "magnetic_order": "none"}, "run_times": {"this_property": ["Our DFT code, r²SCAN single point with Bader charges (29 atoms, 6×6×6 k-mesh): 31 s on 16 vCPUs (AMD EPYC)."]}}